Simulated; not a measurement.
{"formula": "CaIn2P2", "space_group": "P6_3/mmc", "property": "point defect", "of": {"defect": "As on P's site"}, "method": {"name": "HSE06 supercell at one k-point, with the atoms held where r²SCAN left them after a search in PBEsol, and corrected for its size", "program": "VASP 6.6.1, with our DFT code for the band gap and the permittivities, and pydefect 0.10.1 for the correction", "known_error": "This sort of defect wasn't checked systematically, but donors' levels deeper than 0.1 eV were 0.3 eV from measured ones on average, and anion vacancies' 0.5 eV."}, "notes": ["Charges from +2 to −2 were calculated, in a supercell of 70 atoms whose images lie 10.7 Å apart. There, at one mean-value k-point, away from Γ, VASP relaxed 16 defect structures with PBEsol, and then, with r²SCAN, the best at each charge that the defect held. A relaxation stops, often at its first step in the second functional, once it is predicted to gain under 4 meV more in the first or 8 meV in the second, and that gain is counted. One that runs out of steps may have up to 50 meV left. The size correction (after Kumagai and Oba) uses a static permittivity of 15.9 to 19.5 by axis.", "VASP then ran HSE06 on one of the defect's structures and on the perfect cell, with the atoms held. Those are the states that were stable in r²SCAN or might become so, and the hybrid hasn't tested any other charge. The valence-band top is the perfect cell's highest level, moved by r²SCAN's step from its k-point to the true top, and the gap of 1.1 eV is HSE06's by our DFT code.", "An electron that might trap itself beside it wasn't sought. Only the nearest neighbours are listed, so longer bonds may be left out."], "values": {"host_band_gap_eV": 1.12, "stable_charges": [0], "transition_levels": []}, "structure": {"cell": {"a": 4.048, "c": 17.479}, "sites": [["Ca", "2a", 0, 0, 0], ["In", "4f", "1/3", "2/3", 0.1701], ["P", "4f", "1/3", "2/3", 0.6027]], "relaxed_in": "r²SCAN", "starting_structure": "a measured one from the Crystallography Open Database"}, "ground_state": {"method": "r²SCAN", "program": "our DFT code", "energy_above_hull_meV_per_atom": 0, "magnetic_order": "none"}, "notes_on_the_results": {"notes": ["The defect is neutral at every Fermi level, with no level found in the gap. No positive state was found to be stable in the gap. No negative state was found to be stable in the gap.", "Counting from the valence-band top, the study from r²SCAN's energies, in the same gap, has no level in the gap.", "At a charge of 0, it has 3 In at 2.67 Å and 3 Ca at 2.99 Å, where P had 3 In at 2.62 Å and 3 Ca at 2.95 Å.", "The remaining notes are on the crystal's structure and ground state.", "At its size, the gap in r²SCAN is typically 20 to 40% too narrow, by our tests, and can be under half the real one."]}, "run_times": {"this_property": ["Our DFT code, r²SCAN single point (10 atoms, 72 k-points): 11 s on 4 vCPUs (Intel Xeon Platinum 8488C).", "Our DFT code, HSE06 single point with band energies (10 atoms, 98 k-points, bands at 3 k-points): 84 s on 16 vCPUs (AMD EPYC).", "Our DFT code, r²SCAN single point with band energies (10 atoms, 98 k-points, bands at 4 k-points): 9 s on 4 vCPUs (AMD EPYC).", "Our DFT code, r²SCAN DFPT Γ-point phonons, permittivity and Born charges with their ground state (10 atoms, 128 k-points, further k-points of its own for the field's response): 95 s on 16 vCPUs (Intel Xeon).", "pydefect, finite-size charge corrections, 14 runs: 2 to 3 s each on 4 vCPUs, summing to 29 s.", "Its runs, timed or not, include those on the perfect crystal, and the semilocal search for the defect's structures."]}}